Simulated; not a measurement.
{"formula": "CaF2", "space_group": "Fm-3m", "property": "point defect", "of": {"defect": "Cl on F's site"}, "method": {"name": "HSE06 supercell at one k-point, with the atoms relaxed from where r²SCAN left them after a search in PBEsol, and corrected for its size, with r²SCAN's changes of energy in a larger supercell of 117 atoms", "program": "VASP 6.6.1, with our DFT code for the band gap and the permittivities, and pydefect 0.10.1 for the correction", "known_error": "This sort of defect wasn't checked systematically, but donors' levels deeper than 0.1 eV were 0.3 eV from measured ones on average, and anion vacancies' 0.5 eV; those tests had no larger supercell and no relaxation in the hybrid."}, "notes": ["An electron that might trap itself beside it wasn't sought. Only the nearest neighbours are listed, so longer bonds may be left out.", "The remaining notes are on the crystal's structure and ground state.", "The gap of a halide in r²SCAN is typically 25 to 35% too narrow, by our tests."], "caution": "Some of these results are doubtful; see the notes after them.", "structure": {"cell": {"a": 5.44}, "sites": [["Ca", "4a", 0, 0, 0], ["F", "8c", 0.25, 0.25, 0.25]], "relaxed_in": "r²SCAN", "starting_structure": "a measured one from the Crystallography Open Database"}, "values": {"host_band_gap_eV": 9.45, "stable_charges": [2, 0], "transition_levels": [{"charges": "+2/0", "above_valence_band_eV": 1.71, "below_conduction_band_eV": 7.73}]}, "ground_state": {"method": "r²SCAN", "program": "our DFT code", "energy_above_hull_meV_per_atom": 0, "magnetic_order": "none"}, "notes_on_the_results": {"notes": ["Charges from +4 to −2 were calculated, in a supercell of 60 atoms whose images lie 10.2 Å apart. There, at one mean-value k-point, away from Γ, VASP relaxed 20 defect structures with PBEsol, and then, with r²SCAN, the best at each charge that the defect held. A relaxation stops, often at its first step in the second functional, once it is predicted to gain under 4 meV more in the first or 8 meV in the second, and that gain is counted. One that runs out of steps may have up to 50 meV left. The size correction (after Kumagai and Oba) uses a static permittivity of 7.2.", "VASP then relaxed the perfect cell and five of the defect's structures in HSE06, on the same lattice. The perfect cell's atoms hardly moved. The valence-band top is the perfect cell's highest level, moved by r²SCAN's step from its k-point to the true top, and the gap of 9.4 eV is HSE06's by our DFT code.", "With r²SCAN, VASP also relaxed the states that are stable or nearly so in a larger supercell, of 117 atoms whose images lie 12.8 Å apart, and corrected them likewise. That changed their energies by −0.02 eV at +3, +0.05 eV at +2, 0.00 eV at +1 and −0.03 eV at 0. HSE06 wasn't run in that cell, and its energies at those charges are given the same changes.", "As the Fermi level rises through the gap, the defect's charge goes from +2 to 0. (+2/0) lies 1.71 eV above the valence-band top and 7.73 eV below the conduction-band bottom. It takes more than one electron at once (negative U), and there the charge +1 lies 0.16 eV higher. No negative state was found to be stable in the gap.", "Counting from the valence-band top, the study from r²SCAN's energies, in the same gap, has (+2/+1) at 1.56 eV; (+1/0) at 1.66 eV.", "At a charge of 0, it has 4 Ca at 2.57 Å and 6 F at 2.82 Å, where F had 4 Ca at 2.36 Å and 6 F at 2.72 Å. At a charge of +2, it has 6 F at 1.82 to 2.78 Å, where F had 4 Ca at 2.36 Å and 6 F at 2.72 Å, and 2 F atoms have moved 0.9 Å towards the defect's site.", "At a charge of +4 it can rearrange, but the best such structure that was found misses being stable by 0.25 eV where it comes nearest: it has 6 F at 1.78 to 2.75 Å, where F had 4 Ca at 2.36 Å and 6 F at 2.72 Å, and 4 F atoms have moved 0.9 to 1.0 Å towards the defect's site.", "The defect's own relaxation in HSE06 gained 0.06 eV at +4, 0.11 eV at +3, 0.02 eV at +2, 0.01 eV at +1 and 0.00 eV at 0.", "The following capture's numbers are only for information, and aren't settled, since one of its two states isn't counted as stable. At a charge of +2 the defect can capture an electron from the conduction-band bottom, which frees 7.57 eV. The atoms then move, by 4.4 amu^½ Å in mass-weighted distance, and give 4.31 eV to phonons, so the emission peaks at 3.26 eV. Of that relaxation, 0.62 eV is the correction for the cell's size, mostly for the ions' polarisation beyond it. The motion and its forces are only those within the cell. By the forces that set off that motion, the phonons' mean energy is 62 meV, and so the Huang–Rhys factor is 70. That makes the band 1.21 eV wide at half its height in the cold, and 1.33 eV at 300 K. The two states' parabolas cross 0.62 eV up, which is the classical barrier to capture without light. Any error in HSE06's gap passes into these energies. This capture is at the level (+2/+1), 1.88 eV above the valence-band top and 7.57 eV below the conduction-band bottom. That isn't among the levels above, since the state at a charge of +1 misses being stable by 0.16 eV where it comes nearest. In that state, with one unpaired electron and 61% of the atoms' spin on one Cl, it has 6 F at 2.39 to 2.78 Å and 4 Ca at 2.65 Å, where F had 4 Ca at 2.36 Å and 6 F at 2.72 Å.", "In the study in r²SCAN, the last hole at a charge of +2 is bound hardly more deeply, if at all, than one that traps itself in the perfect crystal, which gains 1.76 eV with its self-interaction avoided. So it may belong or pass to the host, and that charge may not be stable. HSE06 often makes so wide a gap too narrow, by a few tenths of an eV or, in the widest, by over 2 eV, so levels may lie further from one edge or both than is given, and one just inside the true gap may be missed.", "The remaining notes are on the crystal's structure and ground state.", "Only estimates put some other structures of this formula higher, so one may still be lower. They rest partly on a stored DFT result in our DFT code's r²SCAN+rVV10, shifted by a fit to the scale of our DFT code's r²SCAN, and partly on a structure that a learned potential relaxed, and DFT didn't."]}, "run_times": {"this_property": ["Our DFT code, r²SCAN single point (3 atoms, 6×6×6 k-mesh): 3 s on 4 vCPUs (AMD EPYC).", "Our DFT code, HSE06 single point with band energies (3 atoms, 5×5×5 k-mesh, bands at 3 k-points): 5 s on 16 vCPUs (AMD EPYC).", "Our DFT code, r²SCAN single point with band energies (3 atoms, 432 k-points, bands at 4 k-points): 3 s on 4 vCPUs (AMD EPYC).", "Our DFT code, r²SCAN DFPT Γ-point phonons, permittivity and Born charges with their ground state (3 atoms, 6×6×6 k-mesh, 6×6×6 k-mesh for the density and further k-points of its own for the field's response): 6 s on 4 vCPUs (AMD EPYC).", "pydefect, finite-size charge corrections, 32 runs: 2 to 3 s each on 4 vCPUs, summing to 73 s.", "Its runs, timed or not, include those on the perfect crystal, and the semilocal search for the defect's structures."]}}